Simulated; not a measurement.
{"formula": "LiMg2ReN4", "space_group": "Pmn2_1", "property": "effective masses", "method": {"name": "r²SCAN without spin–orbit coupling or phonons, as the bare bands' conductivity masses, averaged over each edge's carriers at 300 K", "program": "The DFT code and BoltzTraP2 26.3.1", "known_error": "We have no test on bands as narrow as its holes', whose masses depend strongly on the functional, and whose real carriers often hop as small polarons, while in our tests the electrons' masses of 12 semiconductors were 8% off HSE06's."}, "notes": ["A carrier's mass is the harmonic mean over directions.", "The distance to the next band is the least at one k-point, among the states within 0.1 eV of the edge.", "Spin–orbit coupling on its heavy atoms can change the masses markedly.", "Coordinates of k are in the reciprocal axes of the conventional cell.", "The remaining notes are on the crystal's structure and ground state.", "The gap in r²SCAN is typically 20 to 30% too narrow, by our tests."], "values": {"electron_mass_mₑ": 2.1, "electron_masses_by_direction_mₑ": {"along a": 1.4, "along c": 1.9, "along b": 5.0}, "electron_density_of_states_mass_mₑ": 4.6, "effective_density_of_conduction_states_at_300_K_per_cm3": 2.5e+20, "conduction_bottom_at": "zone-boundary point k = (0.5, 0.5, 0.5)", "distance_to_the_next_conduction_band_eV": 0.0, "hole_mass_mₑ": 3.0, "hole_masses_by_direction_mₑ": {"along c": 2.0, "along a": 3.6, "along b": 4.8}, "hole_density_of_states_mass_mₑ": 6.6, "effective_density_of_valence_states_at_300_K_per_cm3": 4.2e+20, "valence_top_at": "zone-boundary point k = (0.5, 0, 0.5)", "distance_to_the_next_valence_band_eV": 0.0}, "structure": {"cell": {"a": 6.767, "b": 5.693, "c": 5.24}, "sites": [["Li", "2a", 0, 0.1583, 0], ["Mg", "4b", 0.2468, 0.3258, 0.4978], ["Re", "2a", 0, 0.8266, 0.4896], ["N", "2a", 0, 0.1307, 0.593], ["N", "2a", 0, 0.8174, 0.1457], ["N", "4b", 0.2212, 0.6777, 0.6002]], "relaxed_in": "r²SCAN", "starting_structure": "a calculated one from the Alexandria database"}, "ground_state": {"method": "r²SCAN", "program": "dft", "energy_above_hull_meV_per_atom": 0, "magnetic_order": "none"}, "notes_on_the_results": {"notes": ["Two bands meet at the conduction bottom, to within 5 meV.", "Two bands meet at the valence top, to within 5 meV."]}, "run_times": {"this_property": ["r²SCAN single point with band energies, 3 runs (16 atoms, 48 k-points): from 13 s (bands at 1 k-point) to 33 s (bands at 29 k-points) on 4 vCPUs (Intel Xeon), summing to 77 s.", "r²SCAN single point with band energies, 4 runs (16 atoms, 48 k-points): from 14 s (bands at 270 k-points) to 33 s (bands at 320 k-points) on 16 vCPUs (Intel Xeon), summing to 80 s.", "BoltzTraP2, band interpolation and Boltzmann transport (16 atoms, 10 bands, 583 irreducible k-points): 31 s on 4 vCPUs (AMD EPYC).", "Together these used 29 vCPU-minutes."]}}